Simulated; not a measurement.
{"material": "A free film of polar orthorhombic (Pca2₁) ZrO2 with (011) faces, 6 layers of cations thick, at its crystal's own lattice, with 3 × (H2O taken up) on each face of the cell, with 1 × (H⁺ taken off on the polarisation's positive face and H⁺ added on its negative one) in the cell", "series": ["A free film of polar orthorhombic (Pca2₁) ZrO2 with (011) faces, at its crystal's own lattice, with 3 × (H2O taken up) on each face of the cell, with 1 × (H⁺ taken off on the polarisation's positive face and H⁺ added on its negative one) in the cell. What changes is the thickness.", "A free film of a compound in the phase polar orthorhombic (Pca2₁) with (011) faces, 6 layers of cations thick, at its crystal's own lattice, with 3 × (H2O taken up) on each face of the cell, with 1 × (H⁺ taken off on the polarisation's positive face and H⁺ added on its negative one) in the cell. What changes is the compound."], "method": "Plane-wave PAW DFT in VASP 6.6.1, with static nuclei and a 600 eV cutoff, on a neutral periodic film of Zr12O30H12 with 14 Å of vacuum and a dipole correction. It was cut from the crystal's r²SCAN+rVV10 structure (indexed on a cell of 5.273, 5.062 and 5.085 Å at 90.0°, 90.0° and 90.0°), with a face of 5.273 × 7.175 Å at 90.0°. Energies are on a 2×1 k-mesh that is shifted off Γ. Levels are on a 2×2 one with Γ, which can miss a band's edge, and so are HSE06's energies, as differences from r²SCAN+rVV10's. One-shot HSE06 is HSE06's energy and levels on r²SCAN+rVV10's orbitals, without self-consistency. There is no vibrational energy, substrate or electrode. The learned potential PET-MAD, with an electrostatic term of ours, relaxed 1386 arrangements of a face on 1 cut of the crystal, with the inside held, and then 48 whole films. It also relaxed 7 starts made from the forms that like films take at another thickness or strain, in a smaller cell or in a like compound. This film comes from such a start. With steps from PET-MAD, r²SCAN+rVV10 relaxed 5 structures, and this is the lowest that keeps the phase. The others ended +0.08, +0.16, +0.18 and +0.20 eV from it. No larger cell was searched, and no other phase unless this film or a like one fell into it. Every atom was free, with no symmetry. The other functionals' values are single points on that structure and on its crystal's. By our own marks, a film keeps its phase if at most a twentieth of its middle layers' bonds break, as few are new, and as vectors they lie within 0.35 Å of the crystal's on average. A bond that moves by over 1.2 Å counts as broken.", "known_errors": ["We have no measured energy for this sort of ending.", "The crystals' ionisation energies in HSE06, one-shot or self-consistent, against 9 from photoemission on oxides and GaN: 7% off on average (our mark is 10%), and 3 are too large in size; the changes between them are 71% off (mark 50%), and 24 of 27 go the right way. This missed our marks.", "A search with twice the effort, from another seed, found a lower form, by over 0.02 J/m², in 3 of 34 films with an ending or moved ions that keep their phase. The largest gain was 0.09 J/m², or 8% of their mean surface energy.", "The records give the forms so found, but a film with no such start may have missed as much.", "With hydrogen on the faces, the levels depend on which of several nearly tied arrangements is lowest. In 33 of our first 94 watered films with several forms, those within 0.1 eV of each other differed by over 0.5 eV in the vacuum's step, and by up to 1.9 eV, or 30% of an ionisation energy.", "In PBEsol, Quantum ESPRESSO's energies for each area differ from VASP's by 1.1% on average, in 82 of our bare films.", "On average over the 319 of our bare ZrO2 films that had both, one-shot HSE06 differs from self-consistent HSE06 by 0.2% in the energy for each area, +0.05 eV (+0.6%) in the ionisation energy and +0.12 eV (+2.4%) in the gap."], "doubts": ["Some of these results are doubtful; see the notes after them."], "thickness_at_the_crystal's_density_nm": 1.08, "r²SCAN+rVV10_phase": "Of the 53 bonds that its middle has as cut, it has broken 0, and it has made 0 new. As vectors they lie 0.11 Å from the crystal's. The coordination there is 6.7. So it keeps its phase.", "energies": {"about": "The film's energy over that of its crystal and the gases, for the area of its two faces, so it's their mean. The cell takes up 6 H2O, as free molecules at 0 K.", "surface_energy_J_per_m2": {"r²SCAN+rVV10": -0.113, "r²SCAN": -0.166, "PBEsol": -0.241, "LDA": -0.495, "one-shot HSE06": -0.069, "HSE06": -0.074}, "the_compound's_usual_phase": "monoclinic (P2₁/c)", "the_film's_energy_over_that_phase's_crystal_and_the_gases_meV_per_cation": {"r²SCAN+rVV10": -9.9, "r²SCAN": -15.5, "PBEsol": -42.6, "LDA": -154.5, "one-shot HSE06": 35.2, "HSE06": 33.4}, "its_own_crystal's_part_of_that_meV_per_cation": {"r²SCAN+rVV10": 34.8, "r²SCAN": 50.0, "PBEsol": 52.3, "LDA": 40.1, "one-shot HSE06": 62.4, "HSE06": 62.7}, "coverage": "7.93 × (H2O taken up) per nm²", "energy_of_the_change_from_the_bare_film_eV": {"for": "the whole cell", "r²SCAN+rVV10": -10.021, "r²SCAN": -9.12, "PBEsol": -9.0, "LDA": -11.377, "one-shot HSE06": -8.103, "HSE06": -8.125, "methods_agree_on_the_sign": "yes"}}, "r²SCAN+rVV10_stress": {"about": "The film's stress beyond its crystal's, as the mean of its two faces. It's positive where a face would shrink, and x is along the cell's first axis.", "surface_stress_N_per_m": {"xx": -0.27, "yy": 1.17, "xy": -0.12}}, "r²SCAN+rVV10_polarisation": {"the_crystal's_bound_charge_by_formal_charges": "0.91 e on each face of the cell (39 μC/cm²), positive on the bottom", "opposite_charge_of_the_moved_ions_e": 1, "cations'_mean_shift_against_the_anions_along_x_y_and_the_normal_A": {"in_the_crystal": [0.0, 0.205, -0.204], "in_the_film's_middle": [-0.003, 0.228, -0.226]}, "about_that_shift": "The film's is the crystal's, plus the mean change in each middle cation's offset from the centre of the 8 anions that are its nearest in the unstrained crystal.", "that_shift_in_the_middle_along_the_crystal's_as_percent_of_it": 111}, "levels_eV": {"the_top's_vacuum_over_the_bottom's": {"r²SCAN+rVV10": 0.77, "r²SCAN": 0.77, "PBEsol": 0.78, "LDA": 0.82, "HSE06": 0.73}, "about_the_edges": "Against the vacuum beside each face. The film's own edges are its last filled and first empty levels, wherever in the film they lie. The crystal's edges are those of the bulk, placed by the mean potential at the middle layers' cations, so they leave out surface states and confinement.", "the_film's_own_edges": {"r²SCAN+rVV10": {"top": {"ionisation_energy": 6.84, "electron_affinity": 2.33}, "bottom": {"ionisation_energy": 6.06, "electron_affinity": 1.55}, "gap": 4.51}, "one-shot HSE06": {"top": {"ionisation_energy": 7.59, "electron_affinity": 1.86}, "bottom": {"ionisation_energy": 6.82, "electron_affinity": 1.08}, "gap": 5.74}, "HSE06": {"top": {"ionisation_energy": 7.56, "electron_affinity": 1.93}, "bottom": {"ionisation_energy": 6.83, "electron_affinity": 1.2}, "gap": 5.63}}, "the_crystal's_edges": {"r²SCAN+rVV10": {"top": {"ionisation_energy": 6.84, "electron_affinity": 2.46}, "bottom": {"ionisation_energy": 6.07, "electron_affinity": 1.69}, "gap": 4.38}, "one-shot HSE06": {"top": {"ionisation_energy": 7.59, "electron_affinity": 1.98}, "bottom": {"ionisation_energy": 6.82, "electron_affinity": 1.21}, "gap": 5.61}, "HSE06": {"top": {"ionisation_energy": 7.57, "electron_affinity": 2.06}, "bottom": {"ionisation_energy": 6.84, "electron_affinity": 1.33}, "gap": 5.5}}, "change_in_the_crystal's_ionisation_energy_from_the_bare_film_as_the_faces'_mean": {"r²SCAN+rVV10": -0.02, "one-shot HSE06": -0.03, "HSE06": 0.0, "methods_agree_on_the_sign": "too close to tell"}}, "r²SCAN+rVV10_structure": {"about": "Coordinations are Hoppe's effective ones, with their weighted bond lengths. An anion's charge is Bader's, with its hydrogens'. A face's anions are those down to 1.2 Å under its outer layer of cations.", "space_group_within_0.05_A": "P1", "its_cut_leaves_two_like_faces": false, "the_crystal": {"coordination": 6.8, "bond_A": 2.148, "bader_charge_e": 2.68, "anions": ["4 O on 3 cations at 2.12 Å, -1.33 e", "4 O on 4 cations at 2.19 Å, -1.35 e"]}, "layers_of_cations_from_the_top": {"coordination": [6.3, 6.7, 6.7, 6.8, 6.6, 6.2], "bond_A": [2.127, 2.15, 2.151, 2.153, 2.153, 2.114], "bader_charge_e": [2.67, 2.69, 2.68, 2.68, 2.67, 2.67]}, "spacings_between_them_A": [1.709, 1.826, 1.765, 1.832, 1.64], "their_changes_from_the_crystal's_percent": [-4.7, 1.8, -1.6, 2.1, -8.6], "each_face's_anions_and_any_foreign_ones_inside": {"top": ["3 O on 3 cations at 2.11 Å, -1.31 e", "1 OH on 1 cation at 2.09 Å, -0.68 e", "2 OH on 2 cations at 2.22 Å, -0.72 e", "1 OH2 on 0 cations, -0.00 e", "1 OH2 on 1 cation at 2.28 Å, +0.01 e"], "bottom": ["1 O on 2 cations at 2.01 Å, -1.28 e", "2 O on 3 cations at 2.12 Å, -1.32 e", "2 OH on 1 cation at 2.07 Å, -0.69 e", "1 OH on 3 cations at 2.28 Å, -0.70 e", "1 OH2 on 1 cation at 2.21 Å, -0.01 e"]}, "cell_A": [[5.273, 0.0, 0.0], [0.0, 7.175, 0.0], [0.0, 0.0, 28.2]], "fractional_positions": {"H": "0.4548 0.1170 0.7522; 0.5859 0.6072 0.7435; 0.8838 0.8561 0.7432; 0.7517 0.0996 0.7422; 0.0703 0.9848 0.7171; 0.8133 0.4937 0.6908; 0.1659 0.4380 0.6814; 0.6149 0.2162 0.3076; 0.3151 0.7921 0.2955; 0.6378 0.9042 0.2927; 0.8777 0.7723 0.2761; 0.0551 0.4965 0.2478", "O": "0.9854 0.9707 0.7479; 0.5916 0.1759 0.7351; 0.6627 0.6974 0.7226; 0.3493 0.4614 0.6821; 0.8524 0.3984 0.6670; 0.2662 0.9955 0.6669; 0.7405 0.9609 0.6527; 0.1252 0.7109 0.6199; 0.2236 0.2534 0.6033; 0.6292 0.6434 0.6003; 0.7299 0.2225 0.5921; 0.3678 0.9650 0.5587; 0.8663 0.8951 0.5384; 0.2597 0.5082 0.5381; 0.7580 0.4679 0.5270; 0.1203 0.2148 0.4964; 0.6171 0.1362 0.4748; 0.2360 0.7647 0.4741; 0.7384 0.7198 0.4632; 0.3705 0.4650 0.4345; 0.8846 0.3621 0.4147; 0.2619 0.0215 0.4107; 0.7570 0.9741 0.3976; 0.1197 0.7225 0.3717; 0.6194 0.5866 0.3572; 0.2402 0.2672 0.3459; 0.7473 0.2255 0.3311; 0.3500 0.9200 0.3044; 0.8279 0.8983 0.2874; 0.0140 0.5625 0.2763", "Zr": "0.4677 0.7467 0.6594; 0.5223 0.2086 0.6557; 0.0190 0.9900 0.6016; 0.9626 0.4785 0.5923; 0.4614 0.2415 0.5346; 0.5282 0.7341 0.5297; 0.0307 0.4992 0.4728; 0.9615 0.9860 0.4664; 0.4715 0.7493 0.4077; 0.5257 0.2450 0.4016; 0.0505 0.0152 0.3467; 0.9724 0.4893 0.3463"}}, "notes_on_the_results": {"doubts": ["The bare film that its change counts from is only metastable, 0.50 J/m² over one that has left the phase, in r²SCAN+rVV10.", "Some of its molecules are on no cation, and can turn at little cost, so its levels and the vacuum's step are those of just one of many nearly tied arrangements."]}, "run_times": ["a crystal's r²SCAN+rVV10 relaxation in VASP, with steps from PET-MAD, 2 runs (12 atoms): 274 to 1,361 s each on 16 vCPUs (AMD EPYC).", "a search of the faces with the learned potential PET-MAD, 5 runs (36 to 54 atoms): 238 to 1,092 s each on 16 vCPUs (AMD EPYC).", "a film's r²SCAN+rVV10 relaxation in VASP, with steps from PET-MAD, 11 runs (36 to 54 atoms): 399 to 2,315 s each on 16 vCPUs (AMD EPYC, Intel Xeon).", "relaxations with the learned potential PET-MAD, 4 runs (36 to 54 atoms): 30 to 54 s each on 8 vCPUs (AMD EPYC, Intel Xeon).", "a film's single points in VASP, in r²SCAN+rVV10, r²SCAN, PBEsol and the LDA, with Bader's charges by critic2, 2 runs (36 to 54 atoms): 364 to 499 s each on 16 vCPUs (AMD EPYC, Intel Xeon).", "a film's one-shot HSE06 single point in VASP, after one in r²SCAN+rVV10, 2 runs (36 to 54 atoms): 416 to 533 s each on 16 vCPUs (AMD EPYC).", "a film's HSE06 single point in VASP, after one in r²SCAN+rVV10, 2 runs (36 to 54 atoms): 2,559 to 2,913 s each on 32 vCPUs (AMD EPYC).", "a crystal's single points in VASP, in r²SCAN+rVV10, r²SCAN, PBEsol and the LDA, with Bader's charges by critic2 (12 atoms): 174 s on 8 vCPUs (AMD EPYC).", "a crystal's one-shot HSE06 single point in VASP, after one in r²SCAN+rVV10, 3 runs (12 atoms): 171 to 197 s each on 8 vCPUs (AMD EPYC).", "a crystal's HSE06 single point in VASP, after one in r²SCAN+rVV10, 3 runs (12 atoms): 850 to 1,197 s each on 32 vCPUs (AMD EPYC).", "a crystal's single points in VASP, in r²SCAN+rVV10, r²SCAN, PBEsol and the LDA, with Bader's charges by critic2, 2 runs (12 atoms): 179 to 240 s each on 16 vCPUs (AMD EPYC).", "a molecule's r²SCAN+rVV10 relaxation in VASP, and its single points in the other functionals (3 atoms): 457 s on 16 vCPUs (AMD EPYC)."]}